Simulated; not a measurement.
{"formula": "La3Sb2As", "space_group": "Immm", "property": "Bader charges", "method": {"name": "r²SCAN+rVV10, with Bader's analysis of the density", "program": "our DFT code", "known_error": "In our tests on over 100 crystals, our DFT code's and VASP's mean charges of an element differed by 0.01 e in the median, and by about 0.3 e at most, in perchlorates, where our DFT code's match a calculation with all the electrons."}, "notes": ["A Bader charge is not an oxidation state: in a salt it's usually smaller, and in an alloy it also counts how the atoms share the space.", "Our own script averages the atoms' charges, and gives any maximum of the density on a bond between two like atoms of a non-metal or metalloid to those atoms.", "Electrons between the atoms, as in an electride, count as an atom's unless the density has a maximum there.", "The values leave out spin–orbit coupling."], "structure": {"cell": {"a": 4.518, "b": 6.43, "c": 13.629}, "sites": [["La", "2a", 0, 0, 0], ["La", "4i", 0, 0, 0.3426], ["Sb", "4j", 0.5, 0, 0.1693], ["As", "2d", 0.5, 0, 0.5]], "relaxed_in": "r²SCAN+rVV10", "starting_structure": "a calculated one from the Alexandria database"}, "values": {"mean_charges_e": {"La": 1.62, "Sb": -1.58, "As": -1.7}, "mean_basin_volumes_Å3": {"La": 24.0, "Sb": 43.9, "As": 38.1}}, "ground_state": {"method": "r²SCAN+rVV10", "program": "our DFT code", "energy_above_hull_meV_per_atom": 22, "magnetic_order": "none"}, "notes_on_the_results": {"notes": ["The remaining notes are on the crystal's structure and ground state.", "Spin–orbit coupling takes the ground state's density of states at the Fermi level from 0.07 to 0.09 per eV per atom."]}, "run_times": {"this_property": ["Our DFT code, r²SCAN+rVV10 single point with Bader charges (6 atoms, 480 k-points): 32 s on 4 vCPUs (AMD EPYC)."]}}